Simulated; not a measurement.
{"formula": "AuInS2", "space_group": "P2/c", "property": "effective masses", "method": {"name": "r²SCAN without spin–orbit coupling or phonons, as the bare bands' conductivity masses, averaged over each edge's carriers at 300 K", "program": "The DFT code and BoltzTraP2 26.3.1", "known_error": "In our tests against HSE06 with spin–orbit coupling, r²SCAN's mean masses were 8% off for the electrons of 12 semiconductors and 13% off for the holes of nine, which were mostly too light."}, "notes": ["A carrier's mass is the harmonic mean over directions.", "The distance to the next band is the least at one k-point, among the states within 0.1 eV of the edge.", "Spin–orbit coupling on its heavy atoms can change the masses markedly.", "Coordinates of k are in the reciprocal axes of the conventional cell.", "The remaining notes are on the crystal's structure and ground state.", "With spin–orbit coupling a gap in r²SCAN is usually too narrow, so it needn't be nearer the real one than the gap without."], "values": {"electron_mass_mₑ": 0.27, "electron_masses_by_direction_mₑ": {"at 12° from the normal to the bc plane": 0.19, "at 12° from c": 0.26, "along b": 0.47}, "electron_density_of_states_mass_mₑ": 0.38, "effective_density_of_conduction_states_at_300_K_per_cm3": 6e+18, "conduction_bottom_at": "near k = (0, 0.03, 0)", "distance_to_the_next_conduction_band_eV": 0.06, "hole_mass_mₑ": 0.58, "hole_masses_by_direction_mₑ": {"at 10° from the normal to the ab plane": 0.27, "along b": 1.2, "at 10° from a": 1.6}, "hole_density_of_states_mass_mₑ": 0.79, "effective_density_of_valence_states_at_300_K_per_cm3": 1.8e+19, "valence_top_at": "zone-boundary point k = (0, 0.5, 0)", "distance_to_the_next_valence_band_eV": 0.98}, "structure": {"cell": {"a": 6.984, "b": 3.929, "c": 6.62, "beta": 95.18}, "sites": [["Au", "2a", 0, 0, 0], ["In", "2f", 0.5, 0.2135, 0.25], ["S", "4g", 0.2978, 0.2569, 0.5556]], "relaxed_in": "r²SCAN", "starting_structure": "a calculated one from the Alexandria database"}, "ground_state": {"method": "r²SCAN", "program": "dft", "energy_above_hull_meV_per_atom": 30, "magnetic_order": "none"}, "notes_on_the_results": {"notes": ["The remaining notes are on the crystal's structure and ground state.", "The crystal lies 30 meV per atom above another structure of this formula, one from OQMD in space group R-3m.", "At its size, the gap in r²SCAN is typically 20 to 40% too narrow, by our tests, and can be under half the real one."]}, "run_times": {"this_property": ["r²SCAN single point with band energies (8 atoms, 54 k-points, bands at 88 k-points): 17 s on 4 vCPUs (Intel Xeon).", "r²SCAN single point with band energies, 4 runs (8 atoms, 54 k-points): from 4 s (bands at 284 k-points) to 11 s (bands at 248 k-points) on 16 vCPUs, summing to 32 s.", "BoltzTraP2, band interpolation and Boltzmann transport (8 atoms, 4 bands, 580 irreducible k-points): 6 s on 4 vCPUs (AMD EPYC).", "Together these used 10 vCPU-minutes."]}}